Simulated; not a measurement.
{"material": "amorphous Si₉₂Al₈ oxynitride with 75% N", "family": "silicate glasses and oxynitrides", "design": {"base": "Si", "second": "Al", "second_percent": 8, "third": null, "third_percent": 0, "fourth": null, "fourth_percent": 0, "nitrogen": 75}, "nominal_atomic_percent": {"Al": 3.3, "N": 44.08, "O": 14.69, "Si": 37.93}, "method": "One cell of this glass, which learned potentials quenched from the melt and DFT then relaxed. One cell's values scatter about the glass's. Springs kept the hot anions from pairing. So fast a quench leaves more disorder than a real glass has, and the composition may really crystallise or unmix. VASP then calculated the cells in r²SCAN+rVV10 at one k-point, without spin. A cell counts as relaxed if no force is over 0.15 eV/Å. A learned potential proposes how the ions follow a strain or a field, and directions in which it slides are pinned. That can leave one cell's modulus a fifth too high. The moduli are Voigt's averages, an upper bound. Neighbours are counted within 1.32 times the cation's usual distance to its three nearest anions, and their means are over the cations. The mean bond length averages each kind of bond's median. The formation energy is from the elements' crystals and molecules, whose runs had their own cutoff and k-meshes, with no correction. The electrons' responses are plain r²SCAN's. The spectrum is of independent electrons on a finer mesh, with the empty bands raised by HSE06's shift. Tauc's line is fitted where α is 30,000 to 200,000 per cm, and no gap is given where it ends well below the cells' lowest transitions. The index is at 633 nm, from ε∞ in a finite field, with that spectrum's dispersion.", "check_against_measurements": {"summary": "Against measurements on dense films and bulk glasses of oxides and oxynitrides, this method's mean error, and its root-mean-square error in a change, were: density 1% low and 5% (45 cases); Young's modulus 18% low and 21% (29 cases); index 1% high and 3% (34 cases); dielectric constant κ 3% low and 37% (76 cases); Tauc gap 13% low and 23% (31 cases, and 1 with no value). Over amorphous materials of all sorts, they were 1% high and 2% for 50 bond lengths, and 1% high and 13% for 53 coordination numbers. No formation energy or thermal conductivity was compared.", "properties": {"density": {"bar": "met", "least_change_taken_as_resolved": "12%"}, "Young's modulus": {"bar": "missed, with an error in a change of 21% (23% among films), against a bar of 11% and 64% for predicting no change", "least_change_taken_as_resolved": "26%"}, "refractive index": {"bar": "missed, with an error in a change of 4.1% among films, against a bar of 3.5% and 19% for predicting no change", "least_change_taken_as_resolved": "7%"}, "dielectric constant κ": {"bar": "missed, with an error in a change of 37% (45% among films), against a bar of 15% and 90% for predicting no change", "least_change_taken_as_resolved": "45%"}, "Tauc gap": {"bar": "missed, with an error in a change of 23%, against a bar of 9% and 39% for predicting no change", "least_change_taken_as_resolved": "26%"}, "mean bond length": {"bar": "missed, with an error in a change of 2.7% among films, against a bar of 2% and 22% for predicting no change", "least_change_taken_as_resolved": "4%"}, "mean coordination number": {"bar": "missed, with an error in a change of 13% (15% among films), against a bar of 10% and 69% for predicting no change", "least_change_taken_as_resolved": "17%"}}}, "atoms_in_the_cell": {"Al": 3, "N": 45, "O": 15, "Si": 39}, "density_g_per_cm3": 2.901, "youngs_modulus_gpa": 196.675, "mean_coordination": 3.976, "mean_bond_length_angstrom": 1.722, "formation_energy_ev_per_atom": -1.477, "bulk_modulus_gpa": 134.52, "shear_modulus_gpa": 78.274, "failures": [], "structure_from_the_learned_potential": {"cubic_cell_side_angstrom": 10.545, "positions_angstrom": {"Al": [[9.371, 5.293, 6.783], [3.209, 5.081, 6.623], [2.605, 9.11, 9.799]], "N": [[0.848, 4.994, 2.817], [1.907, 4.158, 5.589], [0.836, 9.018, 10.32], [0.883, 6.361, 10.517], [7.822, 1.143, 7.473], [1.606, 9.48, 5.265], [2.424, 10.445, 7.977], [6.321, 3.866, 1.039], [6.508, 4.66, 3.828], [10.508, 2.475, 1.508], [0.87, 3.828, 9.785], [10.208, 7.604, 2.096], [2.329, 1.346, 2.062], [10.146, 1.294, 5.885], [2.751, 1.422, 5.491], [3.573, 7.549, 10.042], [0.65, 2.572, 3.92], [1.248, 8.012, 7.176], [8.684, 3.877, 2.865], [3.457, 4.857, 0.248], [8.85, 7.166, 6.728], [9.907, 0.235, 3.037], [8.561, 9.643, 5.604], [8.896, 10.218, 0.092], [2.473, 7.05, 1.992], [8.818, 5.007, 9.786], [3.679, 5.149, 3.608], [9.093, 3.596, 7.44], [6.082, 1.168, 9.86], [6.178, 8.88, 0.02], [4.941, 1.498, 7.158], [0.091, 5.893, 7.965], [4.642, 1.835, 1.446], [8.816, 7.618, 10.174], [10.109, 9.693, 7.961], [3.668, 10.304, 0.072], [3.56, 6.91, 6.136], [7.367, 1.228, 1.905], [7.772, 6.231, 1.669], [2.994, 2.23, 9.659], [1.43, 6.729, 4.442], [6.142, 6.121, 9.969], [0.579, 1.129, 9.644], [4.667, 2.451, 4.092], [4.222, 9.57, 5.892]], "O": [[1.408, 2.401, 7.349], [9.06, 4.941, 5.147], [3.862, 10.467, 3.512], [3.074, 4.623, 8.245], [4.606, 3.985, 5.93], [8.9, 2.475, 9.931], [6.717, 3.326, 8.588], [6.352, 7.835, 5.812], [4.999, 6.488, 1.531], [4.994, 9.695, 8.441], [7.804, 2.61, 5.247], [7.612, 9.244, 8.356], [4.59, 7.774, 3.829], [7.946, 9.057, 2.241], [8.301, 7.329, 4.088]], "Si": [[0.713, 1.438, 2.623], [2.579, 6.421, 0.372], [8.779, 2.22, 6.52], [2.616, 3.897, 9.59], [4.766, 7.956, 5.475], [7.831, 9.028, 9.972], [4.937, 4.145, 4.199], [5.235, 10.23, 9.987], [3.917, 6.681, 2.843], [10.245, 7.496, 7.601], [10.462, 7.728, 0.383], [6.354, 1.75, 8.261], [8.013, 3.993, 4.425], [4.259, 2.288, 5.771], [8.479, 0.04, 1.822], [1.861, 1.482, 8.576], [8.5, 10.139, 7.326], [8.31, 3.606, 8.935], [2.034, 7.674, 5.692], [1.281, 2.486, 5.617], [5.212, 7.472, 10.518], [8.52, 7.561, 2.519], [7.319, 4.665, 2.242], [3.048, 10.371, 4.905], [4.16, 10.465, 7.321], [3.909, 1.452, 2.907], [1.144, 9.693, 6.993], [3.268, 1.32, 0.571], [6.273, 1.988, 0.956], [10.341, 10.203, 9.717], [5.185, 5.011, 0.44], [7.848, 6.195, 10.48], [1.954, 5.025, 4.159], [0.943, 6.727, 2.786], [10.467, 2.517, 10.398], [10.369, 3.644, 2.777], [9.62, 0.144, 4.718], [7.969, 7.961, 5.526], [0.03, 5.265, 9.499]]}}, "structure_relaxed_by_dft": {"cubic_cell_side_angstrom": 10.541, "positions_angstrom": {"Al": [[9.342, 5.221, 6.757], [3.223, 5.092, 6.631], [2.601, 9.12, 9.785]], "N": [[0.818, 5.016, 2.848], [1.9, 4.157, 5.613], [0.827, 9.009, 10.269], [0.886, 6.355, 10.477], [7.755, 1.139, 7.441], [1.622, 9.478, 5.324], [2.442, 10.417, 8.017], [6.32, 3.862, 1.028], [6.483, 4.678, 3.806], [10.501, 2.5, 1.531], [0.9, 3.813, 9.793], [10.203, 7.603, 2.076], [2.333, 1.346, 2.054], [10.055, 1.345, 5.808], [2.746, 1.42, 5.522], [3.572, 7.555, 10.021], [0.679, 2.58, 3.917], [1.211, 8.014, 7.216], [8.665, 3.88, 2.853], [3.465, 4.858, 0.248], [8.851, 7.11, 6.718], [9.923, 0.224, 3.012], [8.567, 9.623, 5.607], [8.899, 10.22, 0.084], [2.466, 7.048, 1.984], [8.835, 4.998, 9.762], [3.659, 5.155, 3.609], [9.039, 3.566, 7.424], [6.087, 1.167, 9.872], [6.198, 8.872, 0.006], [4.912, 1.523, 7.177], [0.136, 5.765, 7.896], [4.65, 1.831, 1.46], [8.828, 7.605, 10.153], [10.135, 9.912, 7.941], [3.68, 10.292, 0.078], [3.546, 6.924, 6.162], [7.378, 1.228, 1.915], [7.77, 6.233, 1.652], [3.042, 2.231, 9.645], [1.429, 6.749, 4.455], [6.145, 6.119, 9.955], [0.668, 1.127, 9.755], [4.635, 2.462, 4.099], [4.24, 9.578, 5.903]], "O": [[1.335, 2.333, 7.358], [9.072, 4.895, 5.119], [3.844, 10.468, 3.525], [3.093, 4.596, 8.241], [4.61, 4.006, 5.931], [8.939, 2.453, 9.907], [6.707, 3.328, 8.623], [6.353, 7.808, 5.816], [4.991, 6.489, 1.53], [5.028, 9.71, 8.435], [7.689, 2.641, 5.244], [7.662, 9.23, 8.338], [4.572, 7.771, 3.841], [7.946, 9.052, 2.231], [8.301, 7.317, 4.086]], "Si": [[0.716, 1.443, 2.62], [2.581, 6.426, 0.359], [8.698, 2.219, 6.482], [2.643, 3.887, 9.598], [4.763, 7.959, 5.492], [7.849, 9.022, 9.954], [4.917, 4.152, 4.191], [5.246, 10.224, 9.994], [3.906, 6.684, 2.841], [10.273, 7.336, 7.55], [10.463, 7.725, 0.358], [6.332, 1.755, 8.269], [7.974, 3.995, 4.402], [4.244, 2.303, 5.781], [8.489, 0.037, 1.81], [1.875, 1.477, 8.601], [8.518, 10.168, 7.318], [8.311, 3.585, 8.935], [2.02, 7.693, 5.713], [1.269, 2.481, 5.625], [5.218, 7.48, 10.478], [8.517, 7.555, 2.511], [7.31, 4.673, 2.227], [3.051, 10.371, 4.928], [4.159, 10.471, 7.334], [3.9, 1.452, 2.91], [1.125, 9.701, 7.043], [3.281, 1.316, 0.569], [6.279, 1.985, 0.965], [10.348, 10.236, 9.703], [5.191, 5.017, 0.435], [7.856, 6.188, 10.458], [1.939, 5.025, 4.177], [0.938, 6.746, 2.796], [10.494, 2.52, 10.419], [10.358, 3.655, 2.8], [9.57, 0.155, 4.684], [7.969, 7.947, 5.53], [0.055, 5.234, 9.471]]}}, "run_times": ["melt and quench on the learned potential PET-MAD-S 1.6 (with VASP's single points, to correct its pressure), 6 runs (102 to 104 atoms): 3,690 to 4,041 s each on 4 vCPUs (Intel Xeon).", "r²SCAN+rVV10 relaxation in VASP, 6 runs (102 to 104 atoms): 259 to 1,552 s each on 16 vCPUs (AMD EPYC, Intel Xeon).", "r²SCAN response to a field in VASP, 4 runs (102 to 104 atoms): 747 to 989 s each on 16 vCPUs (AMD EPYC, Intel Xeon).", "r²SCAN+rVV10 force constants in VASP, 4 runs (102 to 104 atoms): 469 to 627 s each on 16 vCPUs (AMD EPYC).", "r²SCAN+rVV10 elastic constants in VASP, 6 runs (102 to 104 atoms): 519 to 947 s each on 16 vCPUs (AMD EPYC, Intel Xeon).", "HSE06 levels in VASP, 4 runs (102 to 104 atoms): 75 to 125 s each on 16 vCPUs (AMD EPYC, Intel Xeon).", "r²SCAN optical spectrum in VASP, 4 runs (102 to 104 atoms): 417 to 841 s each on 16 vCPUs (AMD EPYC)."]}